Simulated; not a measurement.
{"formula": "Sn4PoSe3", "space_group": "Pm", "property": "Mössbauer parameters", "of": {"nucleus": "119Sn"}, "method": {"name": "r²SCAN+rVV10", "program": "dft", "known_error": "In our tests its isomer shifts missed 27 measured ones by 0.12 mm/s on average, and its splittings were typically a quarter off, and too large for tin(II)."}, "notes": ["The parameters are for atoms at rest. Velocities are for the γ ray of 23.87 keV. The splitting has the sign of eQVzz, for the excited level's tabulated quadrupole moment Q of −132 mb (Stone, IAEA, INDC(NDS)-0833, 2021). A site's number counts its element's sites in the structure's order.", "The isomer shift is against CaSnO₃ or SnO₂, from the density at the nucleus by a straight line that is fitted to the measured shifts of 27 sites. How well it ranks similar crystals hasn't been tested.", "Spin–orbit coupling is left out, which can move the gradients at and beside Sn and Po. In our tests it moved some heavy elements' by next to nothing, and Bi's in Bi₂Se₃ by over half.", "Where the asymmetry is near 1, the signs and Vzz's axis say little.", "The remaining notes are on the crystal's structure and ground state.", "Nearly all the compounds of Po from which the hull is built are copies of like elements' compounds, so a missing competing phase is likelier than usual.", "The ground state's two gaps alone don't show whether spin–orbit coupling has inverted the bands.", "Without spin–orbit coupling, the gap in r²SCAN+rVV10 of a compound of Pb, Bi or Po can be far wider than the real one, as it is in PbTe and Bi₂Te₃.", "With spin–orbit coupling a gap in r²SCAN+rVV10 is usually too narrow, unless the bands are inverted, so it needn't be nearer the real one than the gap without."], "structure": {"cell": {"a": 4.763, "b": 4.213, "c": 11.677, "beta": 89.95}, "sites": [["Sn", "1a", 0, 0, 0], ["Sn", "1a", 0.2323, 0, 0.5254], ["Sn", "1b", 0.4198, 0.5, 0.2718], ["Sn", "1b", 0.7381, 0.5, 0.7837], ["Po", "1a", 0.8671, 0, 0.2576], ["Se", "1a", 0.361, 0, 0.7563], ["Se", "1b", 0.3706, 0.5, 0.0377], ["Se", "1b", 0.855, 0.5, 0.5541]], "relaxed_in": "r²SCAN+rVV10", "starting_structure": "a guess, made by putting other elements into another crystal's structure, with its cell estimated from like compounds, by learned potentials and a fit to DFT's volumes"}, "values": {"sites": {"Sn1": {"isomer_shift_mm_per_s": 3.27, "quadrupole_splitting_mm_per_s": 0.88, "Vzz_1e21_V_per_m2": -10.4, "asymmetry": 0.27, "Vzz_axis": "at 60° to its shortest bond (to Se)"}, "Sn2": {"isomer_shift_mm_per_s": 3.29, "quadrupole_splitting_mm_per_s": 0.86, "Vzz_1e21_V_per_m2": -10.4, "asymmetry": 0.14, "Vzz_axis": "at 45° to its shortest bond (to Se)"}, "Sn3": {"isomer_shift_mm_per_s": 3.15, "quadrupole_splitting_mm_per_s": -0.68, "Vzz_1e21_V_per_m2": 7.15, "asymmetry": 0.96, "Vzz_axis": "at 33° to its shortest bond (to Se)"}, "Sn4": {"isomer_shift_mm_per_s": 3.23, "quadrupole_splitting_mm_per_s": 1.07, "Vzz_1e21_V_per_m2": -12.9, "asymmetry": 0.17, "Vzz_axis": "at 40° to its shortest bond (to Se)"}}, "mean_isomer_shift_mm_per_s": 3.23}, "ground_state": {"method": "r²SCAN+rVV10", "program": "dft", "energy_above_hull_meV_per_atom": 27, "magnetic_order": "none"}, "notes_on_the_results": {"notes": ["By Löwdin's projections, Sn1's valence shell holds 1.80 s and 1.91 p electrons, of which the p orbital along the axis of Vzz holds 0.73 electrons, and the two across it 0.59 each on average; Sn2's valence shell holds 1.81 s and 1.86 p electrons, of which the p orbital along the axis of Vzz holds 0.72 electrons, and the two across it 0.57 each on average; Sn4's valence shell holds 1.78 s and 1.87 p electrons, of which the p orbital along the axis of Vzz holds 0.73 electrons, and the two across it 0.57 each on average. These counts move charge from anions to cations, so they compare only between sites with like neighbours, and to about 0.03 electron. In our tests an imbalance of under 0.2 electron followed the gradient poorly. In a few test crystals an s electron was worth about +3.6 mm/s of shift, and a p electron −0.4."]}, "run_times": {"this_property": ["r²SCAN+rVV10 single point with electric field gradients (8 atoms, 160 k-points): 86 s on 4 vCPUs (Intel Xeon).", "r²SCAN+rVV10 single point (8 atoms, 160 k-points): 1.8 min on 4 vCPUs (Intel Xeon).", "Together these used 13 vCPU-minutes."]}}